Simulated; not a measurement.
{"film": "amorphous In–Zn oxide (In:Zn = 1:5)", "defect": "one added H", "method": "Plane-wave PAW DFT in VASP 6.6.1, with the potentials In_d, Ga_d_GW, Zn, O and H, at 450 eV, in a periodic amorphous cell of about 72 metal atoms, made self-consistent at the one k-point (¼, ¼, ¼). Each run begins with a rough one in PBEsol, which in a charged cell gives a BRMIX warning, as it starts from neutral atoms. Every run is a single point at a structure that r²SCAN relaxed in our DFT code, in a cell that a learned potential had quenched. A defect's structure is a minimum from a search about one site. It needn't be the lowest there, nor its charge the stable one. The cell has one defect for about 100 O, and a uniform background cancels any charge. Its O are matched to the perfect film's by the least movement, which also names any vacant site, and a distance from the defect is from the nearest of that site and its H. r²SCAN and LAK are meta-GGAs, and HSE06 is a screened hybrid. A shift is a core electron's binding energy, as XPS sees it, less its element's mean in the perfect cell. An initial-state shift has no hole, and is that of the depth of r²SCAN's 1s level, for the metals too. A shift with the hole comes from the cost in total energy of taking an electron from one atom's O 1s, In 3d, Ga 2p or Zn 2p shell and out of the cell, while the valence electrons relax, without spin, and the atoms and the other core electrons are held. That cost less the 1s level's depth is set against its mean over eight O, or two atoms of that metal, drawn at random from the perfect cell, and the difference is added to the initial-state shift. A defect's cell is aligned with the perfect one on the levels of the half of the atoms that lie furthest from the defect. The atoms described are any hydroxyl's O, the nearest metal to any H on metal and, where electrons are trapped, the nearby metal or pair of metals whose spheres gain most s electrons in r²SCAN. Beside an H, those must also match the metals that hold the electrons in our DFT code. If that leaves no O or no metal, the most changed one is added, which is that within 4 Å whose 1s level the defect moves most, up or down. In, Ga and Zn count as bonded to O within 2.65, 2.35 and 2.5 Å, and to H within 2.45, 2.2 and 2.25, and H to O within 1.3.", "film's_making": "The film is modelled by 6 cubic, periodic and stoichiometric cells of 150 atoms, with no surface and no hydrogen of their own. A learned potential cooled each from a melt, at 30 K/ps from 1,900 to 700 K, at no pressure. Most compositions were cooled more slowly, but those like this one then tend to crystallise. 2 more of this film's cells were dropped for beginning to crystallise. r²SCAN relaxed the cells to zero pressure, though a cube keeps a shear stress of about 1 GPa, and aged them: it put a vacancy (neutral, and +2) or a proton at each O, or a hydride beside each metal atom, relaxed, undid that and relaxed again, and kept any form that was over 0.04 eV lower with no O–O or metal–metal bond. A wider search can still find lower ones. A sputtered or ALD film isn't made so, and its structure may differ.", "known_errors": "An initial-state shift can have the wrong sign beside a defect: in our first 450 or so defects, r²SCAN's hole added 0.4 to 1.0 eV at a hydroxyl, and took 0.3 to 1.0 eV from a metal with trapped electrons, 0.2 ± 0.1 from a hydride's metal and 0.1 ± 0.2 from an O beside a vacancy. Beside a charged defect that was alone, with no free carriers, the shifts would be roughly 0.2 eV higher for each positive charge and lower for each negative one, which can be 100% of them, and that isn't added. The few drawn atoms leave the zero of the shifts with a hole unsure by about 0.04 eV, or 8% of a shift of 0.5 eV. In five defects' cells, a cutoff of 600 eV or four k-points moved r²SCAN's shifts by at most 0.01 eV, or 2% of their mean size. Between gases, such shifts were within about 5% of those of PySCF with all electrons, though each metal had only two or three gases. No larger cell was tried, and no second code has repeated a film.", "lab_check": "Against hydroxyls' measured O 1s shifts in eight crystalline hydroxides and oxyhydroxides, r²SCAN's were 14% (0.16 eV) off on average, mostly too small, which passes our bar of 25%. LAK's and HSE06's were 12% off. In amorphous InGaZnO₄, ZnGa₂O₄ and ZnAl₂O₄, seven separations of O 1s from a metal's line, less the same in that metal's own oxide, were 92% (0.23 eV) off in r²SCAN, which misses that bar, though the sources themselves scatter by 0.1 to 0.3 eV. The shifts of metal–metal bonds in GaSe and InSe had the right sign and were 33% too small, but are too few for a test. No shift at a vacancy or a hydride was checked.", "series": "XPS shifts: added H atoms in amorphous In–Zn oxide (In:Zn = 1:5)", "cell": {"name": "cell 4, site 115", "atoms_with_no_defect": "In12 Zn60 O78", "side_Å": 12.29, "film's_density_g/cm³": 5.92}, "charge": "−1", "hydrogen_is": "a hydroxyl", "atoms_within_4_Å_of_the_defect_or_described_below,_by_their_numbers_in_this_cell,_xyz_in_Å": "H 150: 0.00 0.00 0.00; O 135: 0.28 0.36 0.91; O 128: -0.38 -0.31 -1.47; Zn 55: 2.16 -0.04 1.06; Zn 57: -1.39 1.35 -1.68; Zn 53: -0.43 -0.10 2.65; Zn 65: 1.37 2.53 -0.58; Zn 44: 0.71 -2.68 1.18; O 83: 2.76 1.22 -0.34; Zn 51: 0.91 -0.53 -2.89; O 82: -0.51 2.91 -0.90; O 132: 2.44 -1.96 0.61; O 72: -0.70 -3.18 -0.13; Zn 54: -2.95 1.11 1.35; O 115: 0.16 -1.94 2.90; In 4: -0.86 -2.56 -2.22; O 78: 1.25 -2.49 -2.31; O 84: -3.17 1.70 -0.75; Zn 67: -3.54 -0.20 -1.21; In 5: -2.72 -2.61 0.35; O 80: -3.66 -0.73 0.72; Zn 66: 2.88 -2.24 -1.20; O 104: -2.19 0.46 3.17; O 105: -2.86 -1.99 -1.74; O 137: 0.46 1.46 3.62; O 142: -2.05 2.91 1.82; In 7: -1.93 0.24 -4.12", "about_this_form": ["In r²SCAN this form's highest filled level lies over the conduction edge or within 0.3 eV of it, so in a larger cell the band may take its electrons.", "Its H is bonded as at charge +1, and metals nearby trap the two further electrons. Except in Ga-rich films with no In, such forms nearly always lie over their site's form at +1 in HSE06, even with the Fermi level at the conduction edge."], "atoms": [{"line": "O 1s of atom 135", "is": "a hydroxyl's O", "neighbours_(and_how_many_O_each_metal_has)": "Zn at 1.93 Å (4 O), Zn at 1.93 Å (4 O); H at 1.022 Å", "from_the_defect_Å": 1.02, "in_the_perfect_film": "Zn at 1.93 Å (4 O), Zn at 1.93 Å (4 O), Zn at 1.96 Å (4 O)", "moved_from_there_Å": 0.43, "initial-state_shift_in_r²SCAN_eV": -0.22, "of_which_the_change_from_the_perfect_film_eV": 0.26, "shift_with_the_hole_eV": {"r²SCAN": 0.34, "LAK": 0.45, "HSE06": 0.32}}, {"line": "In 3d of atom 7", "is": "a metal with a share of the trapped electrons", "neighbours": "O at 2.12, 2.15 and 2.20 Å; nearest metal Zn at 2.73 Å", "from_the_defect_Å": 4.56, "in_the_perfect_film": "O at 2.06, 2.06, 2.11, 2.22 and 2.43 Å; nearest metal Zn at 2.93 Å", "moved_from_there_Å": 0.09, "s_electrons_gained_in_r²SCAN": 0.17, "initial-state_shift_in_r²SCAN_eV": -0.17, "of_which_the_change_from_the_perfect_film_eV": -0.03, "shift_with_the_hole_eV": {"r²SCAN": -0.94, "LAK": -1.0, "HSE06": -1.11}}, {"line": "Zn 2p of atom 57", "is": "a metal with a share of the trapped electrons", "neighbours": "O at 1.95, 1.95 and 2.03 Å; nearest metal Zn at 2.69 Å", "from_the_defect_Å": 2.57, "in_the_perfect_film": "O at 1.92, 1.96, 1.96 and 2.03 Å; nearest metal Zn at 2.90 Å", "moved_from_there_Å": 1.03, "s_electrons_gained_in_r²SCAN": 0.06, "initial-state_shift_in_r²SCAN_eV": 0.46, "of_which_the_change_from_the_perfect_film_eV": 0.94, "shift_with_the_hole_eV": {"r²SCAN": -0.31, "LAK": -0.42, "HSE06": -0.42}}], "other_atoms_within_4_Å": {"columns": "the atom (and its neighbours), its distance from the defect in Å, its initial-state shift in r²SCAN, and the change in that from the perfect film, in eV", "rows": ["O 128 (InZn2) 1.55 -0.85 -0.40", "Zn 55 (4 O) 2.41 0.26 -0.02", "Zn 53 (4 O) 2.68 -0.28 0.07", "Zn 65 (4 O) 2.93 0.04 0.02", "Zn 44 (4 O) 3.02 -0.07 0.04", "O 83 (Zn4) 3.03 0.30 -0.12", "Zn 51 (4 O) 3.08 -0.01 0.01", "O 82 (Zn4) 3.09 0.03 0.28", "O 132 (Zn4) 3.19 0.16 -0.03", "O 72 (In2Zn2) 3.26 0.06 -0.06", "Zn 54 (5 O) 3.43 -0.43 0.07", "O 115 (Zn4) 3.49 0.24 0.08", "In 4 (6 O, was 5 O) 3.50 -0.29 -0.36", "O 78 (InZn3) 3.62 -0.36 -0.36", "O 84 (Zn4) 3.67 0.00 0.04", "Zn 67 (4 O) 3.75 0.10 0.02", "In 5 (5 O) 3.79 0.07 0.03", "O 80 (InZn3) 3.80 -0.03 0.10", "Zn 66 (4 O) 3.84 -0.27 -0.10", "O 104 (Zn4) 3.88 -0.45 -0.03", "O 105 (In2Zn2) 3.89 0.06 -0.17", "O 137 (Zn4) 3.93 -0.12 -0.09", "O 142 (Zn4) 3.99 -0.42 0.14"]}, "initial-state_shifts_in_r²SCAN_of_the_cell's_77_O_other_than_a_hydroxyl's": {"mean_change_from_the_perfect_film_of_the_13_within_4_Å_eV": -0.05, "greatest_eV": {"here": 0.68, "at_the_same_sites_in_the_perfect_film": 0.67}, "number_over_+0.8_eV": {"here": 0, "at_the_same_sites_in_the_perfect_film": 0}}, "rough_addition_to_the_shifts_beside_the_defect_if_it_were_alone,_with_no_background_or_free_carriers,_as_a_point_charge_in_the_film's_calculated_static_permittivity_eV": -0.23, "mean_seconds_for_one_hole_on_16_vCPUs,_with_the_last_two_starting_from_r²SCAN's_orbitals": {"the start in PBEsol": 127, "r²SCAN": 189, "LAK": 313, "HSE06": 1445}, "run_times": ["r²SCAN ground state, with core levels and field gradients, in VASP, 2 runs (150 to 151 atoms): 381 to 481 s each on 16 vCPUs (AMD EPYC).", "single points with a core hole in r²SCAN, then LAK, then HSE06, in VASP, 3 runs (151 atoms): 1,901 to 2,170 s each on 16 vCPUs (AMD EPYC, Intel Xeon).", "LAK ground state, with core levels and field gradients, in VASP (151 atoms): 456 s on 16 vCPUs (AMD EPYC).", "HSE06 ground state, with core levels and field gradients, in VASP (151 atoms): 2,130 s on 16 vCPUs (AMD EPYC)."]}